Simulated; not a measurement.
{"formula": "La4Ti5O2S12", "space_group": "Amm2", "property": "effective masses", "method": {"name": "r²SCAN without spin–orbit coupling or phonons, as the bare bands' conductivity masses, averaged over each edge's carriers at 300 K", "program": "The DFT code and BoltzTraP2 26.3.1"}, "notes": ["A carrier's mass is the harmonic mean over directions.", "The distance to the next band is the least at one k-point, among the states within 0.1 eV of the edge.", "A density-of-states mass is that of one band with both spins which would hold as many carriers.", "The moments are held in their order, which a real crystal may have lost at 300 K. Another order, even of nearly the same energy, can halve or double a heavy mass.", "Coordinates of k are in the reciprocal axes of the conventional cell.", "The remaining notes are on the crystal's structure and ground state.", "r²SCAN can choose the wrong magnetic order, or give one to a crystal that really has none."], "caution": "Some of these results are doubtful; see the notes after them.", "structure": {"cell": {"a": 8.514, "b": 14.59, "c": 14.628}, "sites": [["La", "4c", 0.2592, 0, 0], ["La", "4c", 0.2667, 0, 0.4214], ["La", "8f", 0.2643, 0.2082, 0.2155], ["Ti", "2a", 0, 0, 0.2267], ["Ti", "2a", 0, 0, 0.7199], ["Ti", "4d", 0, 0.1804, 0.541], ["Ti", "4e", 0.5, 0.1016, 0.611], ["Ti", "4e", 0.5, 0.1034, 0.8152], ["Ti", "4e", 0.5, 0.2471, 0.962], ["O", "2b", 0.5, 0, 0.5235], ["O", "2b", 0.5, 0, 0.8993], ["O", "4e", 0.5, 0.1889, 0.7114], ["S", "2a", 0, 0, 0.5479], ["S", "2a", 0, 0, 0.8739], ["S", "4c", 0.27, 0, 0.2116], ["S", "4c", 0.318, 0, 0.7103], ["S", "4d", 0, 0.1276, 0.3484], ["S", "4d", 0, 0.1378, 0.087], ["S", "4d", 0, 0.1649, 0.7013], ["S", "4e", 0.5, 0.131, 0.0806], ["S", "4e", 0.5, 0.1312, 0.3448], ["S", "8f", 0.2823, 0.1708, 0.8821], ["S", "8f", 0.2851, 0.1736, 0.5375]], "relaxed_in": "r²SCAN", "starting_structure": "a calculated one from the Alexandria database"}, "values": {"electron_mass_mₑ": 3.7, "electron_masses_by_direction_mₑ": {"along a": 2.0, "along b": 4.0, "along c": 16}, "electron_density_of_states_mass_mₑ": 2.0, "effective_density_of_conduction_states_at_300_K_per_cm3": 7e+19, "conduction_bottom_at": "zone-boundary point k = (0.5, 0, 1)", "distance_to_the_next_conduction_band_of_its_spin_eV": 0.1, "distance_to_the_conduction_bottom_of_the_other_spin_eV": 0.33, "hole_mass_mₑ": 2.2, "hole_masses_by_direction_mₑ": {"along a": 1.6, "along b": 2.5, "along c": 2.7}, "hole_density_of_states_mass_mₑ": 1.6, "effective_density_of_valence_states_at_300_K_per_cm3": 5e+19, "valence_top_at": "zone-boundary point k = (0.5, 0, 0)", "distance_to_the_next_valence_band_of_its_spin_eV": 0.04, "distance_to_the_valence_top_of_the_other_spin_eV": 0.05}, "ground_state": {"method": "r²SCAN", "program": "dft", "energy_above_hull_meV_per_atom": 18, "magnetic_order": "ferromagnetic"}, "notes_on_the_results": {"notes": ["The gap of these bands, 0.16 eV, is well under HSE06's, 1.06, but HSE06 can overstate the gaps of such compounds, so either may be the nearer.", "The real crystal may be a metal, without these band edges.", "The remaining notes are on the crystal's structure and ground state.", "The crystal's relaxation moved far from the starting structure.", "The crystal's relaxation began in space group Pm with 46 atoms in the primitive cell, and ended within 0.03 Å of the higher symmetry of space group Amm2.", "Without a U, the gap in r²SCAN of a compound with moments on an open d shell can be several times too narrow."], "on_the_method": {"known_error": "We have no test on magnets or on bands as narrow as its electrons', whose masses depend strongly on the functional, and whose real carriers often hop as small polarons."}}, "run_times": {"this_property": ["r²SCAN single point with band energies, 7 runs (46 atoms, 48 k-points, spin-polarised): from 3.7 min (bands at 20 k-points) to 8.2 min (bands at 257 k-points) on 16 vCPUs, summing to 39 min.", "BoltzTraP2, band interpolation and Boltzmann transport (46 atoms, 15 bands, 391 irreducible k-points): 5 s on 4 vCPUs (AMD EPYC).", "Together these used 10 vCPU-hours."]}}